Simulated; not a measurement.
{"formula": "Sc3Ti2NbN6", "space_group": "C2/m", "property": "band gap", "method": {"name": "HSE06, without phonons or spin–orbit coupling", "program": "dft", "known_error": "In our tests HSE06 closed several narrow gaps, of up to 0.3 eV, and an optical one of 0.75 eV. A zero can also be false where the real crystal has a lower symmetry."}, "notes": ["The calculation keeps the crystal's symmetry, so it could miss a gap that needs orbitals or charges to order, or atoms to pair."], "values": {"band_gap_eV": 0.0}, "structure": {"cell": {"a": 5.347, "b": 9.265, "c": 5.394, "beta": 109.31}, "sites": [["Sc", "2a", 0, 0, 0], ["Sc", "4g", 0, 0.3325, 0], ["Ti", "4h", 0, 0.1676, 0.5], ["Nb", "2d", 0, 0.5, 0.5], ["N", "4i", 0.242, 0, 0.74], ["N", "8j", 0.2489, 0.3308, 0.7394]], "relaxed_in": "r²SCAN", "starting_structure": "a calculated one from the Alexandria database"}, "ground_state": {"method": "r²SCAN", "program": "dft", "energy_above_hull_meV_per_atom": 47, "band_gap_eV": 0.0, "magnetic_order": "none"}, "run_times": {"this_property": ["HSE06 single point with band energies (12 atoms, 5×5×5 k-mesh, bands at 12 k-points): 24 s on 16 vCPUs (AMD EPYC).", "HSE06 single point (12 atoms, 5×5×5 k-mesh): 18 s on 16 vCPUs (AMD EPYC).", "Together these used 11 vCPU-minutes."]}}